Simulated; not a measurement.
{"formula": "Rb3PaGe2O8", "space_group": "P-3m1", "property": "effective masses", "method": {"name": "r²SCAN without spin–orbit coupling or phonons, as the bare bands' conductivity masses, averaged over each edge's carriers at 300 K", "program": "The DFT code and BoltzTraP2 26.3.1"}, "notes": ["A carrier's mass is the harmonic mean over directions.", "The distance to the next band is the least at one k-point, among the states within 0.1 eV of the edge.", "A density-of-states mass gives the effective density of states at 300 K, and can lie under the conductivity mass where a band isn't parabolic.", "Values are capped at 50 mₑ. A heavier mass is only rough, and the interpolation's noise can make it far too light.", "In reality an actinide's 5f bands are much changed by spin–orbit coupling and by correlation, which are left out, so the figures for any edge that is made of them are only a rough guide.", "The remaining notes are on the crystal's structure and ground state.", "Few compounds of Pa have been made, so a missing competing phase is likelier than usual.", "Where empty 5f levels set the gap, that in r²SCAN can be far narrower than a hybrid functional's, and we haven't tested it against measurement.", "With spin–orbit coupling a gap in r²SCAN is usually too narrow, so it needn't be nearer the real one than the gap without."], "caution": "Some of these results are doubtful; see the notes after them.", "structure": {"cell": {"a": 5.901, "c": 8.371}, "sites": [["Rb", "1a", 0, 0, 0], ["Rb", "2d", "1/3", "2/3", 0.2473], ["Pa", "1b", 0, 0, 0.5], ["Ge", "2d", "1/3", "2/3", 0.7322], ["O", "2d", "1/3", "2/3", 0.9337], ["O", "6i", 0.1723, 0.8277, 0.6508]], "relaxed_in": "r²SCAN", "starting_structure": "a calculated one from the Alexandria database"}, "values": {"electron_mass_mₑ": "over 50", "electron_masses_by_direction_mₑ": {"in the ab plane": "over 50", "along c": "over 50"}, "electron_density_of_states_mass_mₑ": 30, "effective_density_of_conduction_states_at_300_K_per_cm3": 4.1e+21, "conduction_bottom_at": "A", "distance_to_the_next_conduction_band_eV": 0.44, "hole_mass_mₑ": 6.0, "hole_masses_by_direction_mₑ": {"in the ab plane": 6.2, "along c": 5.5}, "hole_density_of_states_mass_mₑ": 11, "effective_density_of_valence_states_at_300_K_per_cm3": 9.7e+20, "valence_top_at": "Γ", "distance_to_the_next_valence_band_eV": 0.0}, "ground_state": {"method": "r²SCAN", "program": "dft", "energy_above_hull_meV_per_atom": 24, "magnetic_order": "none"}, "notes_on_the_results": {"notes": ["Electrons, whose edge lies at A: 500 mₑ in the ab plane and 210 along c, with a harmonic mean of 340. Their density-of-states mass, with all bands and valleys, is 29.8 mₑ. At the edge's own wavevector, the next band lies 0.58 eV higher. Among the states within 0.1 eV of the edge, that vertical distance falls to about 0.44 eV.", "Two bands meet at the valence top, to within 5 meV."], "on_the_method": {"known_error": "We have no test on bands as narrow as its electrons' and holes', whose masses depend strongly on the functional, and whose real carriers often hop as small polarons."}}, "run_times": {"this_property": ["r²SCAN single point with band energies, 2 runs (14 atoms, 36 k-points): 22 s (bands at 30 k-points) and 25 s (bands at 31 k-points) on 4 vCPUs (Intel Xeon).", "r²SCAN single point with band energies, 3 runs (14 atoms, 36 k-points): from 18 s (bands at 152 k-points) to 33 s (bands at 320 k-points) on 16 vCPUs (Intel Xeon), summing to 79 s.", "BoltzTraP2, band interpolation and Boltzmann transport (14 atoms, 6 bands, 177 irreducible k-points): 3 s on 4 vCPUs (AMD EPYC).", "Together these used 24 vCPU-minutes."]}}